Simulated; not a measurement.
{"formula": "RbCuZrSe3", "space_group": "Cmcm", "property": "relaxed structure and ground state", "method": {"name": "optB88-vdW", "program": "VASP 6.6.1", "in_general": "The crystal is relaxed with density functional theory in VASP, a plane-wave PAW code, using optB88-vdW, a nonlocal van der Waals functional, with spin. DFT starts from a learned potential's guess (PET-MAD or PET-OMat) where that lies near the starting structure, and from the starting structure too where the guess goes far. A few collinear magnetic orders are tried wherever a moment survives, and the relaxation keeps the starting symmetry unless such an order lowers it. All this is at 0 K, for perfectly ordered crystals, without zero-point energy, spin–orbit coupling or a Hubbard U. VASP gives the energies, forces and stresses, and our own optimiser moves the atoms and the cell, with the stress corrected for the finite cutoff."}, "structure": {"cell": {"a": 3.921, "b": 15.137, "c": 10.25}, "sites": [["Rb", "4c", 0, 0.2531, 0.25], ["Cu", "4c", 0, 0.5348, 0.25], ["Zr", "4a", 0, 0, 0], ["Se", "4c", 0, 0.936, 0.25], ["Se", "8f", 0, 0.3786, 0.5502]], "relaxed_in": "optB88-vdW", "starting_structure": "a calculated one from the Alexandria database", "before_relaxation": {"space_group": "Cmcm", "cell": {"a": 3.933, "b": 15.591, "c": 10.269}, "sites": [["Rb", "4c", 0, 0.2526, 0.25], ["Cu", "4c", 0, 0.5312, 0.25], ["Zr", "4a", 0, 0, 0], ["Se", "4c", 0, 0.9361, 0.25], ["Se", "8f", 0, 0.3829, 0.5531]]}}, "values": {"volume_Å3_per_atom": 25.35, "density_g_per_cm3": 5.21, "formation_energy_eV_per_atom": -1.195, "band_gap_eV": 0.3, "least_direct_gap_eV": 0.3, "magnetic_order": "none"}, "notes_on_the_results": {"notes": ["Relaxed RbCuZrSe₃: space group Cmcm, 12 atoms in the primitive cell, 25.35 Å³ per atom, 5.21 g/cm³", "Neighbours: Rb has 8 Se (2 at 3.39, 4 at 3.47 and 2 at 3.62 Å). Cu has 4 Se (2 at 2.43 and 2 at 2.47 Å) and 4 Zr at 3.27 Å [CuSe₄ tetrahedron, angles 105 to 115°]. Zr has 6 Se at 2.74 Å and 4 Cu at 3.27 Å [ZrSe₆ octahedron, angles 86 to 94°]. Se1 has 2 Cu at 2.47 Å (105° apart), 2 Zr at 2.74 Å and 2 Rb at 3.39 Å. Se2 has 1 Cu at 2.43 Å, 2 Zr at 2.74 Å and 3 Rb (2 at 3.47 and 1 at 3.62 Å). The shortest Rb–Cu distance is 3.84 Å, Rb–Rb 3.92 Å, Cu–Cu 3.92 Å and Zr–Zr 3.92 Å.", "Formation energy: −1.195 eV per atom, from bcc Rb (space group Im-3m), fcc Cu (space group Fm-3m), hcp Zr (space group P6_3/mmc) and trigonal Se (space group P3_121).", "Magnetism: no moments survive from a start with parallel spins.", "Band gap (optB88-vdW): 0.30 eV, direct, at Γ."]}, "run_times": {"this_calculation": ["The learned potential PET-MAD, first guess at the structure, which DFT may not use (12 atoms): 10 s on 4 vCPUs (Intel Xeon).", "VASP, optB88-vdW single point, 2 runs (12 atoms): 49 s (20 k-points, spin-polarised, light settings) and 2.7 min (80 k-points) on 16 vCPUs (AMD EPYC).", "The learned potential PET-OMat, finite-difference Hessian to precondition DFT's relaxation (12 atoms): 8 s on 4 vCPUs (Intel Xeon).", "VASP, optB88-vdW relaxation (12 atoms, 48 k-points, 4 steps): 3.8 min on 16 vCPUs (AMD EPYC).", "VASP, optB88-vdW single point with band energies (12 atoms, 80 k-points, bands at 107 k-points): 4.7 min on 16 vCPUs (AMD EPYC).", "Together these used 3.2 vCPU-hours."]}}